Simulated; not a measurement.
{"formula": "NbS3", "space_group": "P2_1/c", "property": "electric field gradients and quadrupole couplings", "method": {"name": "r²SCAN+rVV10", "program": "dft", "known_error": "In our tests on 74 crystals, 83 quadrupole couplings of various elements lay typically 10% from the measured ones, and within 25% four times in five, though small ones can be far off."}, "notes": ["The gradients are for atoms at rest. Vzz is the tensor's principal value of largest size. A coupling is the size of eQVzz/h, for the isotope's tabulated quadrupole moment Q (Stone, IAEA, INDC(NDS)-0833, 2021). A site's number counts its element's sites in the structure's order."], "caution": "The crystal's structure or ground state is in some doubt; see the notes after the results.", "structure": {"cell": {"a": 6.755, "b": 4.995, "c": 18.222, "beta": 90.07}, "sites": [["Nb", "4e", 0.0973, 0.1346, 0.1723], ["Nb", "4e", 0.3508, 0.6351, 0.3231], ["S", "4e", 0.1144, 0.6348, 0.2184], ["S", "4e", 0.1328, 0.0729, 0.9184], ["S", "4e", 0.1324, 0.6701, 0.9219], ["S", "4e", 0.3661, 0.135, 0.272], ["S", "4e", 0.3763, 0.1646, 0.5928], ["S", "4e", 0.3772, 0.5673, 0.5937]], "relaxed_in": "r²SCAN+rVV10", "starting_structure": "a calculated one from the Open Quantum Materials Database"}, "values": {"sites": {"Nb1": {"Vzz_1e21_V_per_m2": 11.1, "asymmetry": 0.18, "Vzz_axis": "along b", "isotope": "93Nb", "quadrupole_coupling_size_MHz": 86.2, "highest_NQR_line_MHz": 14.3}, "Nb2": {"Vzz_1e21_V_per_m2": 10.2, "asymmetry": 0.21, "Vzz_axis": "along b", "isotope": "93Nb", "quadrupole_coupling_size_MHz": 79.1, "highest_NQR_line_MHz": 13.1}, "S1": {"Vzz_1e21_V_per_m2": 2.45, "asymmetry": 0.38, "isotope": "33S", "quadrupole_coupling_size_MHz": 4.11, "highest_NQR_line_MHz": 2.1}, "S2": {"Vzz_1e21_V_per_m2": 18.8, "asymmetry": 0.05, "isotope": "33S", "quadrupole_coupling_size_MHz": 31.6, "highest_NQR_line_MHz": 15.8}, "S3": {"Vzz_1e21_V_per_m2": 19.0, "asymmetry": 0.04, "isotope": "33S", "quadrupole_coupling_size_MHz": 31.8, "highest_NQR_line_MHz": 15.9}, "S4": {"Vzz_1e21_V_per_m2": 3.94, "asymmetry": 0.74, "isotope": "33S", "quadrupole_coupling_size_MHz": 6.62, "highest_NQR_line_MHz": 3.6}, "S5": {"Vzz_1e21_V_per_m2": 19.0, "asymmetry": 0.29, "isotope": "33S", "quadrupole_coupling_size_MHz": 31.9, "highest_NQR_line_MHz": 16.2}, "S6": {"Vzz_1e21_V_per_m2": 19.0, "asymmetry": 0.31, "isotope": "33S", "quadrupole_coupling_size_MHz": 31.9, "highest_NQR_line_MHz": 16.2}}}, "ground_state": {"method": "r²SCAN+rVV10", "program": "dft", "energy_above_hull_meV_per_atom": 21, "magnetic_order": "none"}, "notes_on_the_results": {"notes": ["By Löwdin's projections, Nb1's d orbitals hold 4.05 electrons, and dxy + dx²−y² − (dxz + dyz)/2 − dz² is +0.43, with z along the axis of Vzz; Nb2's d orbitals hold 4.02 electrons, and dxy + dx²−y² − (dxz + dyz)/2 − dz² is +0.44, with z along the axis of Vzz. These counts move charge from anions to cations, so they compare only between sites with like neighbours, and to about 0.03 electron. A positive imbalance makes Vzz more positive, but uneven p orbitals, which aren't counted, often outweigh it.", "The remaining notes are on the crystal's structure and ground state.", "The crystal lies 21 meV per atom above another structure of this formula, one from the Materials Project in space group P2_1/m.", "In r²SCAN+rVV10, a gap as narrow as this crystal's is often half the real one, or less."]}, "run_times": {"this_property": ["r²SCAN+rVV10 single point with electric field gradients (32 atoms, 60 k-points): 20 s on 16 vCPUs (AMD EPYC).", "r²SCAN+rVV10 single point (32 atoms, 60 k-points): 27 s on 16 vCPUs (AMD EPYC).", "Together these used 13 vCPU-minutes."]}}